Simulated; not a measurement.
{"formula": "Ag2Mn2GeS6", "space_group": "C2/m", "property": "band gap and magnetic moments under pressure", "method": {"name": "r²SCAN, from cells of slightly less and more volume with the shape and atoms relaxed, at 0 K", "program": "dft", "known_error": "In our tests of r²SCAN on nine mostly stiff crystals without moments, the gap's dE/d ln V was on average 1.0 eV from the measured one and its dE/dP 7 meV per GPa, though a soft crystal's error per GPa can be many times that, and those tests say nothing of a magnet's slopes."}, "notes": ["The remaining notes are on the crystal's structure and ground state.", "r²SCAN can choose the wrong magnetic order, or give one to a crystal that really has none."], "caution": "The crystal's structure or ground state is in some doubt; see the notes after the results.", "structure": {"cell": {"a": 6.373, "b": 10.261, "c": 6.699, "beta": 101.33}, "sites": [["Ag", "4g", 0, 0.1573, 0], ["Mn", "4h", 0, 0.3362, 0.5], ["Ge", "2c", 0, 0, 0.5], ["S", "4i", 0.7068, 0, 0.6958], ["S", "8j", -0.184, 0.1676, 0.2897]], "relaxed_in": "r²SCAN", "starting_structure": "a calculated one from the Alexandria database"}, "values": {"gap_slope_with_pressure_meV_per_GPa": -139, "gap_slope_with_log_volume_eV": 4.5, "least_direct_gap_slope_with_log_volume_eV": 4.65, "log_moment_slope_with_log_volume": 0.05, "hydrostatic_bulk_modulus_GPa": 32.4}, "ground_state": {"method": "r²SCAN", "program": "dft", "energy_above_hull_meV_per_atom": 61, "band_gap_eV": 0.31, "magnetic_order": "antiferromagnetic"}, "notes_on_the_results": {"notes": ["With 1% less and more volume (steps of 0.01 in ln V), and the shape and atoms relaxed, in the same magnetic order, the pressure changes by +0.34 and −0.31 GPa, which is a bulk modulus of 32.4 GPa. Each 1% of volume changes a by 0.31%, b by 0.03% and c by 0.41%, and the angles too.", "The r²SCAN gap changes by −44 meV when squeezed and by +46 meV when stretched, so dE/d ln V is 4.50 eV and dE/dP is −138.6 meV per GPa.", "The least direct gap changes by −46 meV when squeezed and by +47 meV when stretched, so its dE/d ln V is 4.65 eV and its dE/dP is −143.4 meV per GPa.", "The integral of the spin density's size, which is 0.80 μB per atom, changes by −0.05% when squeezed and by +0.05% when stretched, so d ln m/d ln V is 0.05.", "The remaining notes are on the crystal's structure and ground state.", "The crystal's relaxation moved far from the starting structure.", "Without a U, the gap in r²SCAN of a compound with moments on an open d shell can be several times too narrow."]}, "run_times": {"this_property": ["r²SCAN relaxation in a fixed cell, 11 runs (22 atoms, 100 k-points, spin-polarised): from 39 s (2 steps) to 1.9 min (4 steps) on 16 vCPUs (AMD EPYC), summing to 14 min.", "r²SCAN single point with band energies, 3 runs (22 atoms, 100 k-points, bands at 81 k-points, spin-polarised): 27 to 65 s each on 16 vCPUs (AMD EPYC), summing to 2.3 min.", "Together these used 4.3 vCPU-hours."]}}